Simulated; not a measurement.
{"film": "silicon-rich hydrogenated amorphous silicon nitride (SiN:H) with 13% H", "gas": "H₂O", "bond": "Si–N", "reaction": "Si–N + H₂O → Si–OH + H–N", "method": "Plane-wave PAW DFT in VASP 6.6.1, at Γ, in fixed periodic cells with one molecule and no spin. The learned potential PET-MAD, with D3(BJ), proposed paths from each bond's roomiest sides, chose the bonds that DFT repeats, and chose the optimiser's steps. r²SCAN+rVV10 converged every minimum and saddle on its own forces at 400 eV, and relaxed down both sides of each saddle. Vibrations, and the energies that an outcome or a doubt quotes, are also at those settings. The other energies are single points at those structures, at 600 eV and with harder PAW datasets for most non-metals, in r²SCAN+rVV10, r²SCAN, rev-vdW-DF2 and PBE0-D3(BJ), of which the last three may prefer other structures. The top and the products were also tried as a triplet and with opposed spins, in r²SCAN+rVV10.", "cells": "The film is modelled by 5 periodic cells, with no surface, which were chosen from 12 for a low energy and a wide gap. Each was built from chosen groups, with no dangling bond, by Wooten, Winer and Weaire's bond switching on our own rough springs, at a chosen 2.6 g/cm³, so its chemistry is assumed, and a deposited film has more defects. The learned potential PET-MAD-S 1.6 then relaxed each, with or without a brief anneal, and kept whichever of 50 or more local disturbances lowered it, and r²SCAN+rVV10 relaxed it to zero stress. This record uses 3 of them, with their atoms relaxed again in VASP.", "atoms_in_a_cell": {"Si": 52, "N": 56, "H": 16}, "check_against_measurements": "These reactions missed our check against the literature, which is thin, and covers only H₂O and H₂ at Si–O, Ge–O, Si–Si and Si–N. With zero-point energies, r²SCAN+rVV10's lowest energies of reaction were 0.5 to 1.6 eV under four measured enthalpies, in silica, a sodium silicate and amorphous silicon, with one sign right. That mean error of 1.1 eV, or 530% of their size, misses both our first mark of 35% and the looser 0.3 eV that replaced it. Looking afterwards, we found each measured value between our lowest and typical ones, so these quickly made cells' most strained bonds are probably weaker than those that such measurements see. Only two of three measured orders were right, as H₂ came out harder to free from silicon than from its nitride. Two barriers met their mark of 25% on average, which says little: H₂'s release from silicon was 36% too high, and SiO₂'s typical barrier for H₂O matched a value that a model only extrapolates from the growth of cracks.", "known_errors": "In 14 such reactions of small molecules, all four functionals put the top too low against CCSD(T), by 0.16 to 0.23 eV on average (12 to 18%). So their agreement doesn't bound the error, and a rate may be 10³ to 10⁴ times too high at 25 °C, though tunnelling would raise the true one. Their energies of reaction were 0.03 to 0.05 eV off (4 to 8%). At 26 bonds in films, none of them a sulphide or selenide, our second DFT code agreed in r²SCAN+rVV10 to about 0.01 eV (1 to 2%). So did a 2×2×2 mesh, but for In₂O₃ and silicon's Si–Si, where it was 0.05 to 0.08 eV higher (3 to 13%). The search can miss the molecule's lowest pose near a bond, which leaves a barrier too low. The rest is by the learned potential. In a cell twice as wide, tops moved by 0.05 eV on average (3%) and products by 0.08 eV (13%), mostly down. The choice of random bonds leaves a typical value unsure by about 0.2 eV (11% of a top, and 27% of an energy of reaction), and a lowest value depends on these cells' few most strained bonds. In eight cases of silicon's compounds with no metal, a search with twice the effort moved no lowest or median top or energy of reaction by over 0.07 eV (7% of their mean size).", "definitions": "The molecule H–Y splits across one of the film's bonds M–X, to give M–Y and X–H. Here M is Si, X is N, and Y is the molecule's O. Energies over the free gas include the strain of making room in a cell of fixed volume, which a surface would spare, and which can outweigh the bonds' own energies in a dense film or for a large molecule. The molecule reacts alone, inside the film. A second molecule, a surface, a charge or a radical can lower the barrier greatly. Other reactions, as where H goes to an atom that isn't bonded to M, weren't searched, and may be easier or end lower. These products too may lie lower once they have moved further apart. The top is the path's highest saddle, and the barrier counts from the lowest minimum found before it, which is usually the intact molecule near the bond or bound to M. Its way through the film to that minimum isn't included, and may be the slower step. The potential also proposed other forms of the molecule and of the products near the path's two ends, and the ways between those and the path weren't followed. The energy of reaction is that of the products' lowest form found. Where the film relaxed lower once the gas was taken away, energies count from that. Rates are for one bond, by harmonic transition-state theory, with no tunnelling or back reaction. Only the molecule, M, X and X's own H vibrate, none more softly than 60 cm⁻¹. A prefactor goes with the barrier as given, and so holds the zero-point term. The rate at 1 bar is the rate once there times the chance that a molecule is there, in equilibrium with an ideal gas, and free energies have each gas at 1 bar. The film needn't last at these temperatures.", "search": "The cells have 492 such bonds. The potential searched 24 at random, and 24 more whose tops or products were their cell's lowest in a quicker look at the rest. At the random ones it found a saddle at 14, products that didn't last at 5, no path at 2, the molecule splitting at another bond first at 2 and other bonds reacting too or instead at 1. Those counts aren't DFT's.", "summary_eV": {"the lowest top over the free gas": {"r²SCAN+rVV10": -0.21, "r²SCAN": 0.02, "rev-vdW-DF2": -0.12, "PBE0-D3(BJ)": -0.15}, "the barrier at the bond with the lowest top": {"r²SCAN+rVV10": 0.43, "r²SCAN": 0.42, "rev-vdW-DF2": 0.43, "PBE0-D3(BJ)": 0.43}, "the lowest energy of reaction": {"r²SCAN+rVV10": -1.29, "r²SCAN": -1.06, "rev-vdW-DF2": -1.08, "PBE0-D3(BJ)": -1.26, "note": "With the gas taken from the path's start, the film relaxes to a form 0.26 eV over its first, so energies over the bare film may be too high by as much, and the barrier off by as much."}, "a typical top over the free gas": {"r²SCAN+rVV10": 1.31, "r²SCAN": 1.55, "rev-vdW-DF2": 1.34, "PBE0-D3(BJ)": 1.35, "note": "It's over 3 bonds. The potential found a path of this reaction's own at only 14 of 24 random bonds. M and X stay bonded at 3 of them."}, "a typical barrier": {"r²SCAN+rVV10": 1.9, "r²SCAN": 1.9, "rev-vdW-DF2": 1.84, "PBE0-D3(BJ)": 1.89, "note": "It's over 3 bonds. The potential found a path of this reaction's own at only 14 of 24 random bonds. M and X stay bonded at 3 of them."}, "a typical energy of reaction": {"r²SCAN+rVV10": 0.52, "r²SCAN": 0.76, "rev-vdW-DF2": 0.58, "PBE0-D3(BJ)": 0.54, "note": "It's over 3 bonds. The potential found a path of this reaction's own at only 14 of 24 random bonds. M and X stay bonded at 3 of them."}}, "methods_agree_on": {"the sign of the lowest energy of reaction": true, "the sign of a typical energy of reaction": true, "the order of the bonds' tops": true, "the order of their energies of reaction": true}, "bonds": [{"cell": 1, "atoms_M_and_X": [7, 96], "chosen_for": "a low top", "outcome": "The path has one saddle.", "over_the_free_gas_and_the_bare_film_eV": {"before the top": {"r²SCAN+rVV10": -0.63, "r²SCAN": -0.4, "rev-vdW-DF2": -0.54, "PBE0-D3(BJ)": -0.58}, "top": {"r²SCAN+rVV10": -0.21, "r²SCAN": 0.02, "rev-vdW-DF2": -0.12, "PBE0-D3(BJ)": -0.15}, "products": {"r²SCAN+rVV10": -0.96, "r²SCAN": -0.75, "rev-vdW-DF2": -0.76, "PBE0-D3(BJ)": -0.93}}, "barrier_eV": {"r²SCAN+rVV10": 0.43, "r²SCAN": 0.42, "rev-vdW-DF2": 0.43, "PBE0-D3(BJ)": 0.43}, "r²SCAN+rVV10": {"zero-point_energies_to_add_eV": {"before the top": 0.11, "top": -0.01, "products": 0.12}, "top's_imaginary_wavenumber_with_the_rest_of_the_film_held_per_cm": 960, "bare_film": {"M's_neighbours_Å": "N 1.75, N 1.77, N 1.78, Si 2.26", "X's_neighbours_Å": "Si 1.72, Si 1.78, Si 1.79", "angles_at_X_from_M_degrees": [103, 113], "distances_Å": {"M–X": 1.78}, "Bader_charges": {"M": 2.72, "X": -2.29}, "gap_at_Γ_eV": {"r²SCAN+rVV10": 2.51, "PBE0-D3(BJ)": 3.99}}, "before the top": {"distances_Å": {"M–X": 1.83, "M–Y": 2.02, "Y–H": 0.99, "X–H": 2.47}, "Bader_charges": {"M": 2.78, "X": -2.28, "Y": -1.31, "H": 0.64}, "Y's_neighbours_Å": "H 0.97, H 0.99, Si 2.02", "gap_at_Γ_eV": {"r²SCAN+rVV10": 2.5, "PBE0-D3(BJ)": 3.97}}, "top": {"distances_Å": {"M–X": 2.01, "M–Y": 1.87, "Y–H": 1.16, "X–H": 1.36}, "Bader_charges": {"M": 2.68, "X": -2.2, "Y": -1.36, "H": 0.59}, "gap_at_Γ_eV": {"r²SCAN+rVV10": 2.49, "PBE0-D3(BJ)": 3.96}}, "products": {"distances_Å": {"M–X": 2.53, "M–Y": 1.66, "Y–H": 2.15, "X–H": 1.02}, "Bader_charges": {"M": 2.54, "X": -2.0, "Y": -1.45, "H": 0.46}, "Y's_neighbours_Å": "H 0.97, Si 1.66", "gap_at_Γ_eV": {"r²SCAN+rVV10": 2.49, "PBE0-D3(BJ)": 3.96}}, "atoms_about_M_at_the_top_Å": "Si(M) 0.00 0.00 0.00; N -0.18 1.31 -1.15; N 1.61 -0.72 -0.31; O(Y) 0.33 1.21 1.38; N(X) -0.81 -0.79 1.66; H(H) -0.27 0.42 1.98; Si -1.45 -1.21 -1.41; H 0.11 2.25 -0.88; H 1.25 1.26 1.69; Si 0.02 0.84 -2.77; Si -2.51 -0.91 1.24; N -2.84 0.74 0.64; Si 0.23 -1.92 2.41; N 1.82 -1.18 2.42; H 0.19 3.42 0.61; N 0.16 -3.45 1.55; H -0.65 0.15 3.96; N 0.02 -2.31 4.07", "rates": {"25 °C": {"log10_prefactor_per_s": 14.8, "log10_rate_once_there_per_s": 7.6, "log10_rate_at_1_bar_per_s": 7.6, "its_range_over_the_methods": [5.1, 7.6], "free_energy_of_reaction_eV": -0.39}, "400 °C": {"log10_prefactor_per_s": 13.8, "log10_rate_once_there_per_s": 10.6, "log10_rate_at_1_bar_per_s": 6.7, "its_range_over_the_methods": [5.0, 6.7], "free_energy_of_reaction_eV": 0.23}, "900 °C": {"log10_prefactor_per_s": 13.5, "log10_rate_once_there_per_s": 11.7, "log10_rate_at_1_bar_per_s": 6.1, "its_range_over_the_methods": [5.2, 6.1], "free_energy_of_reaction_eV": 1.01}}}}, {"cell": 1, "atoms_M_and_X": [7, 108], "chosen_for": "a low top", "outcome": "The path has one saddle. The barrier counts from another minimum of the molecule's, which lies 0.15 eV under the path's start. That minimum was found close by in another search, which may not be among these runs. M and X stay bonded in the products.", "over_the_free_gas_and_the_bare_film_eV": {"before the top": {"r²SCAN+rVV10": -0.63, "r²SCAN": -0.4, "rev-vdW-DF2": -0.54, "PBE0-D3(BJ)": -0.58}, "top": {"r²SCAN+rVV10": -0.03, "r²SCAN": 0.2, "rev-vdW-DF2": 0.05, "PBE0-D3(BJ)": 0.06}, "products": {"r²SCAN+rVV10": -1.14, "r²SCAN": -0.91, "rev-vdW-DF2": -0.99, "PBE0-D3(BJ)": -1.08}}, "barrier_eV": {"r²SCAN+rVV10": 0.61, "r²SCAN": 0.6, "rev-vdW-DF2": 0.6, "PBE0-D3(BJ)": 0.64}, "r²SCAN+rVV10": {"zero-point_energies_to_add_eV": {"before the top": 0.12, "top": 0.01, "products": 0.15}, "top's_imaginary_wavenumber_with_the_rest_of_the_film_held_per_cm": 1127, "bare_film": {"M's_neighbours_Å": "N 1.75, N 1.77, N 1.78, Si 2.26", "X's_neighbours_Å": "H 1.02, Si 1.74, Si 1.75", "angles_at_X_from_M_degrees": [109, 123], "distances_Å": {"M–X": 1.75}, "Bader_charges": {"M": 2.72, "X": -1.97}, "gap_at_Γ_eV": {"r²SCAN+rVV10": 2.51, "PBE0-D3(BJ)": 3.99}}, "before the top": {"distances_Å": {"M–X": 1.76, "M–Y": 2.02, "Y–H": 0.99, "X–H": 3.46}, "Bader_charges": {"M": 2.78, "X": -1.97, "Y": -1.31, "H": 0.64}, "Y's_neighbours_Å": "H 0.97, H 0.99, Si 2.02", "gap_at_Γ_eV": {"r²SCAN+rVV10": 2.5, "PBE0-D3(BJ)": 3.97}}, "top": {"distances_Å": {"M–X": 1.95, "M–Y": 1.85, "Y–H": 1.18, "X–H": 1.35}, "Bader_charges": {"M": 2.69, "X": -1.86, "Y": -1.35, "H": 0.59}, "gap_at_Γ_eV": {"r²SCAN+rVV10": 2.51, "PBE0-D3(BJ)": 3.99}}, "products": {"distances_Å": {"M–X": 2.05, "M–Y": 1.68, "Y–H": 2.32, "X–H": 1.02}, "Bader_charges": {"M": 2.67, "X": -1.68, "Y": -1.43, "H": 0.46}, "Y's_neighbours_Å": "H 0.97, Si 1.68", "gap_at_Γ_eV": {"r²SCAN+rVV10": 2.49, "PBE0-D3(BJ)": 3.97}}, "atoms_about_M_at_the_top_Å": "Si(M) 0.00 0.00 0.00; N 1.58 -0.70 -0.47; N -0.77 -0.66 1.50; O(Y) 0.82 1.38 0.93; N(X) -0.07 1.53 -1.20; H(H) 0.64 1.90 -0.11; Si -1.46 -1.06 -1.51; H 0.34 1.74 1.69; H -0.94 2.05 -1.05; Si -2.48 -0.76 1.13; Si 0.23 -1.76 2.30; Si 0.06 1.01 -2.86; N -0.74 -0.53 -2.98; N 1.84 -1.08 2.31; H 0.14 3.59 0.53; N 1.65 0.58 -3.18; H 2.79 3.52 0.27; N -0.72 2.02 -4.00", "rates": {"25 °C": {"log10_prefactor_per_s": 14.4, "log10_rate_once_there_per_s": 4.2, "log10_rate_at_1_bar_per_s": 4.1, "its_range_over_the_methods": [1.5, 4.1], "free_energy_of_reaction_eV": -0.54}, "400 °C": {"log10_prefactor_per_s": 13.5, "log10_rate_once_there_per_s": 9.0, "log10_rate_at_1_bar_per_s": 5.0, "its_range_over_the_methods": [3.2, 5.0], "free_energy_of_reaction_eV": 0.08}, "900 °C": {"log10_prefactor_per_s": 13.2, "log10_rate_once_there_per_s": 10.6, "log10_rate_at_1_bar_per_s": 5.0, "its_range_over_the_methods": [4.0, 5.0], "free_energy_of_reaction_eV": 0.88}}}}, {"cell": 1, "atoms_M_and_X": [38, 100], "chosen_for": "being typical", "outcome": "The path has one saddle. The barrier counts from another minimum of the molecule's, which lies 0.06 eV under the path's start. M and X stay bonded in the products.", "over_the_free_gas_and_the_bare_film_eV": {"before the top": {"r²SCAN+rVV10": -0.62, "r²SCAN": -0.39, "rev-vdW-DF2": -0.54, "PBE0-D3(BJ)": -0.56}, "top": {"r²SCAN+rVV10": 1.25, "r²SCAN": 1.49, "rev-vdW-DF2": 1.27, "PBE0-D3(BJ)": 1.32}, "products": {"r²SCAN+rVV10": 0.92, "r²SCAN": 1.15, "rev-vdW-DF2": 0.97, "PBE0-D3(BJ)": 0.97}}, "barrier_eV": {"r²SCAN+rVV10": 1.87, "r²SCAN": 1.87, "rev-vdW-DF2": 1.8, "PBE0-D3(BJ)": 1.88}, "r²SCAN+rVV10": {"zero-point_energies_to_add_eV": {"before the top": 0.12, "top": -0.01, "products": 0.13}, "top's_imaginary_wavenumber_with_the_rest_of_the_film_held_per_cm": 724, "bare_film": {"M's_neighbours_Å": "H 1.47, N 1.72, N 1.75, N 1.76", "X's_neighbours_Å": "Si 1.73, Si 1.75, Si 1.75", "angles_at_X_from_M_degrees": [108, 125], "distances_Å": {"M–X": 1.75}, "Bader_charges": {"M": 3.0, "X": -2.33}, "gap_at_Γ_eV": {"r²SCAN+rVV10": 2.51, "PBE0-D3(BJ)": 3.99}}, "before the top": {"distances_Å": {"M–X": 1.74, "M–Y": 3.84, "Y–H": 1.0, "X–H": 3.38}, "Bader_charges": {"M": 3.0, "X": -2.33, "Y": -1.3, "H": 0.63}, "Y's_neighbours_Å": "H 0.97, H 1.00", "other_bonds_changed": {"made": {"Si–O(Y)": 1}}, "gap_at_Γ_eV": {"r²SCAN+rVV10": 2.49, "PBE0-D3(BJ)": 3.97}}, "top": {"distances_Å": {"M–X": 1.88, "M–Y": 1.96, "Y–H": 1.36, "X–H": 1.18}, "Bader_charges": {"M": 3.04, "X": -2.18, "Y": -1.35, "H": 0.54}, "gap_at_Γ_eV": {"r²SCAN+rVV10": 2.44, "PBE0-D3(BJ)": 3.92}}, "products": {"distances_Å": {"M–X": 1.93, "M–Y": 1.75, "Y–H": 2.15, "X–H": 1.03}, "Bader_charges": {"M": 3.06, "X": -2.03, "Y": -1.41, "H": 0.45}, "Y's_neighbours_Å": "H 0.97, Si 1.75", "gap_at_Γ_eV": {"r²SCAN+rVV10": 2.42, "PBE0-D3(BJ)": 3.91}}, "atoms_about_M_at_the_top_Å": "Si(M) 0.00 0.00 0.00; H 0.23 -1.26 0.79; N 1.62 0.61 -0.05; N -0.62 -0.79 -1.43; N(X) -1.11 0.66 1.37; O(Y) -0.77 1.66 -0.72; H(H) -1.21 1.51 0.56; H -0.20 2.44 -0.72; H 1.60 -2.11 -0.81; Si -2.66 -0.16 1.11; Si -2.23 -1.34 -1.42; Si 2.17 1.60 1.28; Si 2.41 0.77 -1.58; N -2.50 -1.70 0.26; Si -0.33 1.46 2.78; N 1.35 1.11 2.72; H -3.34 0.71 0.12; N -0.67 3.11 2.40; H -2.93 3.07 1.02; Si -2.36 3.54 2.31", "rates": {"25 °C": {"log10_prefactor_per_s": 14.7, "log10_rate_once_there_per_s": -16.9, "log10_rate_at_1_bar_per_s": -17.0, "its_range_over_the_methods": [-19.8, -16.2], "free_energy_of_reaction_eV": 1.5}, "400 °C": {"log10_prefactor_per_s": 13.7, "log10_rate_once_there_per_s": -0.3, "log10_rate_at_1_bar_per_s": -4.4, "its_range_over_the_methods": [-6.1, -4.4], "free_energy_of_reaction_eV": 2.14}, "900 °C": {"log10_prefactor_per_s": 13.4, "log10_rate_once_there_per_s": 5.4, "log10_rate_at_1_bar_per_s": -0.2, "its_range_over_the_methods": [-1.3, -0.2], "free_energy_of_reaction_eV": 2.95}}}}, {"cell": 1, "atoms_M_and_X": [46, 100], "chosen_for": "being typical", "outcome": "The path has one saddle. The molecule rests on another atom than M, and the barrier includes its move from there, where it may split more easily. The products' lowest form is 0.12 eV under the path's own end. M and X stay bonded in the products.", "over_the_free_gas_and_the_bare_film_eV": {"before the top": {"r²SCAN+rVV10": -0.63, "r²SCAN": -0.4, "rev-vdW-DF2": -0.54, "PBE0-D3(BJ)": -0.58}, "top": {"r²SCAN+rVV10": 1.3, "r²SCAN": 1.53, "rev-vdW-DF2": 1.31, "PBE0-D3(BJ)": 1.32}, "products": {"r²SCAN+rVV10": 0.42, "r²SCAN": 0.67, "rev-vdW-DF2": 0.49, "PBE0-D3(BJ)": 0.46}}, "barrier_eV": {"r²SCAN+rVV10": 1.93, "r²SCAN": 1.93, "rev-vdW-DF2": 1.86, "PBE0-D3(BJ)": 1.9}, "r²SCAN+rVV10": {"zero-point_energies_to_add_eV": {"before the top": 0.12, "top": -0.01, "products": 0.12}, "top's_imaginary_wavenumber_with_the_rest_of_the_film_held_per_cm": 1092, "bare_film": {"M's_neighbours_Å": "H 1.48, N 1.73, N 1.77, Si 2.26", "X's_neighbours_Å": "Si 1.73, Si 1.75, Si 1.75", "angles_at_X_from_M_degrees": [108, 127], "distances_Å": {"M–X": 1.73}, "Bader_charges": {"M": 1.97, "X": -2.33}, "gap_at_Γ_eV": {"r²SCAN+rVV10": 2.51, "PBE0-D3(BJ)": 3.99}}, "before the top": {"distances_Å": {"M–X": 1.73, "M–Y": 4.16, "Y–H": 0.97, "X–H": 4.72}, "Bader_charges": {"M": 1.89, "X": -2.33, "Y": -1.32, "H": 0.63}, "Y's_neighbours_Å": "H 0.97, H 0.99, Si 2.02", "other_bonds_changed": {"made": {"Si–O(Y)": 1}}, "gap_at_Γ_eV": {"r²SCAN+rVV10": 2.5, "PBE0-D3(BJ)": 3.97}}, "top": {"distances_Å": {"M–X": 2.02, "M–Y": 1.78, "Y–H": 1.15, "X–H": 1.39}, "Bader_charges": {"M": 1.89, "X": -2.2, "Y": -1.42, "H": 0.59}, "gap_at_Γ_eV": {"r²SCAN+rVV10": 2.43, "PBE0-D3(BJ)": 3.88}}, "products": {"distances_Å": {"M–X": 2.1, "M–Y": 1.67, "Y–H": 3.31, "X–H": 1.03}, "Bader_charges": {"M": 2.64, "X": -1.95, "Y": -1.43, "H": 0.4}, "Y's_neighbours_Å": "H 0.97, Si 1.67", "gap_at_Γ_eV": {"r²SCAN+rVV10": 2.39, "PBE0-D3(BJ)": 3.84}}, "atoms_about_M_at_the_top_Å": "Si(M) 0.00 0.00 0.00; H -1.47 -0.14 -0.45; N 0.46 -1.53 -0.77; O(Y) 0.17 1.45 -1.01; H(H) 1.24 1.45 -0.60; N(X) 1.90 0.63 0.32; Si -1.01 -0.17 1.94; H -0.03 1.25 -1.97; Si 0.65 -1.16 -2.44; Si 2.95 -0.21 -0.80; N -0.33 0.05 -3.21; N 2.24 -0.44 -2.39; Si 2.49 1.55 1.69; H -0.24 3.46 0.06; H 3.22 -1.53 -0.21; N 2.11 3.22 1.31; N 4.38 0.75 -1.04; N 4.21 1.30 1.73", "rates": {"25 °C": {"log10_prefactor_per_s": 14.8, "log10_rate_once_there_per_s": -17.8, "log10_rate_at_1_bar_per_s": -17.9, "its_range_over_the_methods": [-20.7, -17.1], "free_energy_of_reaction_eV": 1.0}, "400 °C": {"log10_prefactor_per_s": 13.6, "log10_rate_once_there_per_s": -0.8, "log10_rate_at_1_bar_per_s": -4.9, "its_range_over_the_methods": [-6.7, -4.9], "free_energy_of_reaction_eV": 1.62}, "900 °C": {"log10_prefactor_per_s": 13.3, "log10_rate_once_there_per_s": 5.0, "log10_rate_at_1_bar_per_s": -0.8, "its_range_over_the_methods": [-1.8, -0.8], "free_energy_of_reaction_eV": 2.42}}}}, {"cell": 1, "atoms_M_and_X": [48, 53], "chosen_for": "being typical", "outcome": "The path has one saddle. The barrier counts from another minimum of the molecule's, which lies 0.59 eV under the path's start. The products' lowest form is 0.08 eV under the path's own end. M and X stay bonded in the products.", "over_the_free_gas_and_the_bare_film_eV": {"before the top": {"r²SCAN+rVV10": -0.51, "r²SCAN": -0.27, "rev-vdW-DF2": -0.44, "PBE0-D3(BJ)": -0.48}, "top": {"r²SCAN+rVV10": 1.39, "r²SCAN": 1.63, "rev-vdW-DF2": 1.43, "PBE0-D3(BJ)": 1.41}, "products": {"r²SCAN+rVV10": 0.22, "r²SCAN": 0.46, "rev-vdW-DF2": 0.29, "PBE0-D3(BJ)": 0.18}}, "barrier_eV": {"r²SCAN+rVV10": 1.9, "r²SCAN": 1.9, "rev-vdW-DF2": 1.87, "PBE0-D3(BJ)": 1.89}, "r²SCAN+rVV10": {"zero-point_energies_to_add_eV": {"before the top": 0.07, "top": 0.0, "products": 0.15}, "top's_imaginary_wavenumber_with_the_rest_of_the_film_held_per_cm": 1379, "bare_film": {"M's_neighbours_Å": "N 1.71, N 1.73, N 1.74, N 1.75", "X's_neighbours_Å": "Si 1.71, Si 1.76, Si 1.80", "angles_at_X_from_M_degrees": [105, 117], "distances_Å": {"M–X": 1.71}, "Bader_charges": {"M": 3.08, "X": -2.31}, "gap_at_Γ_eV": {"r²SCAN+rVV10": 2.51, "PBE0-D3(BJ)": 3.99}}, "before the top": {"distances_Å": {"M–X": 1.71, "M–Y": 3.89, "Y–H": 0.97, "X–H": 4.05}, "Bader_charges": {"M": 3.08, "X": -2.31, "Y": -1.28, "H": 0.62}, "Y's_neighbours_Å": "H 0.97, H 0.97", "gap_at_Γ_eV": {"r²SCAN+rVV10": 2.52, "PBE0-D3(BJ)": 4.0}}, "top": {"distances_Å": {"M–X": 1.82, "M–Y": 1.87, "Y–H": 1.26, "X–H": 1.32}, "Bader_charges": {"M": 3.11, "X": -2.18, "Y": -1.36, "H": 0.56}, "gap_at_Γ_eV": {"r²SCAN+rVV10": 2.45, "PBE0-D3(BJ)": 3.92}}, "products": {"distances_Å": {"M–X": 1.83, "M–Y": 1.82, "Y–H": 3.01, "X–H": 1.04}, "Bader_charges": {"M": 3.12, "X": -2.0, "Y": -1.49, "H": 0.42}, "Y's_neighbours_Å": "H 0.97, Si 1.82, Si 1.89", "other_bonds_changed": {"made": {"Si–O(Y)": 1}}, "gap_at_Γ_eV": {"r²SCAN+rVV10": 2.52, "PBE0-D3(BJ)": 3.99}}, "atoms_about_M_at_the_top_Å": "Si(M) 0.00 0.00 0.00; N -1.11 0.45 1.26; N 0.49 -1.65 -0.36; N(X) 0.23 1.36 -1.19; N 1.37 0.50 1.12; O(Y) -1.52 -0.19 -1.07; H(H) -1.00 0.92 -1.35; H -1.51 -0.86 -1.77; Si 0.22 0.76 2.36; Si 1.82 -1.60 -1.50; H -0.23 2.70 0.97; Si 0.66 2.82 -0.18; Si 0.46 0.85 -2.92; Si -2.67 -0.27 1.51; H -2.83 -1.55 0.80; N 1.45 -0.62 -2.96; N -1.23 1.15 -3.43; H -3.71 -0.87 -0.98; H -3.47 1.60 -1.10; H -1.22 2.17 -3.25; H -1.71 -1.55 -3.72; Si -4.22 0.40 -1.52", "rates": {"25 °C": {"log10_prefactor_per_s": 13.0, "log10_rate_once_there_per_s": -19.1, "log10_rate_at_1_bar_per_s": -19.2, "its_range_over_the_methods": [-22.5, -19.1], "free_energy_of_reaction_eV": 0.83}, "400 °C": {"log10_prefactor_per_s": 12.1, "log10_rate_once_there_per_s": -2.1, "log10_rate_at_1_bar_per_s": -5.7, "its_range_over_the_methods": [-7.4, -5.7], "free_energy_of_reaction_eV": 1.49}, "900 °C": {"log10_prefactor_per_s": 11.7, "log10_rate_once_there_per_s": 3.6, "log10_rate_at_1_bar_per_s": -1.1, "its_range_over_the_methods": [-2.1, -1.1], "free_energy_of_reaction_eV": 2.34}}}}, {"cell": 3, "atoms_M_and_X": [47, 57], "chosen_for": "low products", "outcome": "The path has one saddle.", "over_the_free_gas_and_the_bare_film_eV": {"before the top": {"r²SCAN+rVV10": -0.41, "r²SCAN": -0.2, "rev-vdW-DF2": -0.34, "PBE0-D3(BJ)": -0.46}, "top": {"r²SCAN+rVV10": 0.59, "r²SCAN": 0.81, "rev-vdW-DF2": 0.73, "PBE0-D3(BJ)": 0.55}, "products": {"r²SCAN+rVV10": -1.29, "r²SCAN": -1.06, "rev-vdW-DF2": -1.08, "PBE0-D3(BJ)": -1.26}}, "barrier_eV": {"r²SCAN+rVV10": 1.0, "r²SCAN": 1.01, "rev-vdW-DF2": 1.06, "PBE0-D3(BJ)": 1.01}, "r²SCAN+rVV10": {"zero-point_energies_to_add_eV": {"before the top": 0.06, "top": -0.01, "products": 0.1}, "top's_imaginary_wavenumber_with_the_rest_of_the_film_held_per_cm": 978, "bare_film": {"M's_neighbours_Å": "H 1.49, N 1.76, N 1.81, Si 2.30", "X's_neighbours_Å": "Si 1.75, Si 1.75, Si 1.81", "angles_at_X_from_M_degrees": [107, 133], "distances_Å": {"M–X": 1.81}, "Bader_charges": {"M": 2.19, "X": -2.3}, "gap_at_Γ_eV": {"r²SCAN+rVV10": 2.65, "PBE0-D3(BJ)": 4.08}}, "before the top": {"distances_Å": {"M–X": 1.77, "M–Y": 3.17, "Y–H": 0.97, "X–H": 3.84}, "Bader_charges": {"M": 2.22, "X": -2.29, "Y": -1.26, "H": 0.61}, "Y's_neighbours_Å": "H 0.97, H 0.97", "gap_at_Γ_eV": {"r²SCAN+rVV10": 2.65, "PBE0-D3(BJ)": 4.08}}, "top": {"distances_Å": {"M–X": 2.08, "M–Y": 1.84, "Y–H": 1.14, "X–H": 1.39}, "Bader_charges": {"M": 2.26, "X": -2.18, "Y": -1.37, "H": 0.59}, "gap_at_Γ_eV": {"r²SCAN+rVV10": 2.72, "PBE0-D3(BJ)": 4.15}}, "products": {"distances_Å": {"M–X": 3.25, "M–Y": 1.65, "Y–H": 4.95, "X–H": 1.03}, "Bader_charges": {"M": 2.34, "X": -1.97, "Y": -1.44, "H": 0.44}, "Y's_neighbours_Å": "H 0.97, Si 1.65", "gap_at_Γ_eV": {"r²SCAN+rVV10": 2.72, "PBE0-D3(BJ)": 4.15}}, "atoms_about_M_at_the_top_Å": "Si(M) 0.00 0.00 0.00; H -0.13 1.46 0.05; N 1.15 -0.15 1.39; O(Y) -0.89 -1.48 0.64; H(H) -1.70 -1.14 -0.10; N(X) -1.90 0.01 -0.84; Si 0.98 -0.68 -2.00; H -0.43 -2.33 0.61; Si 2.69 0.51 0.96; H -1.24 2.63 0.05; Si 0.48 0.41 2.89; N -0.43 -1.45 -2.73; Si -2.06 -0.90 -2.28; H -0.75 -0.37 3.14; Si -3.39 0.53 -0.09; N -3.06 1.46 1.33; N -3.16 -2.19 -1.75; N -4.27 -0.87 0.40; H -4.18 1.29 -1.09; N -2.69 -0.17 -3.71", "rates": {"25 °C": {"log10_prefactor_per_s": 12.8, "log10_rate_once_there_per_s": -4.2, "log10_rate_at_1_bar_per_s": -4.7, "its_range_over_the_methods": [-8.4, -4.4], "free_energy_of_reaction_eV": -0.75}, "400 °C": {"log10_prefactor_per_s": 11.8, "log10_rate_once_there_per_s": 4.3, "log10_rate_at_1_bar_per_s": 0.7, "its_range_over_the_methods": [-1.0, 1.0], "free_energy_of_reaction_eV": -0.16}, "900 °C": {"log10_prefactor_per_s": 11.5, "log10_rate_once_there_per_s": 7.2, "log10_rate_at_1_bar_per_s": 2.7, "its_range_over_the_methods": [1.8, 2.9], "free_energy_of_reaction_eV": 0.58}}}, "doubts": ["Some of these results are doubtful; see the notes after them."], "notes_on_the_results": {"doubts": ["With the gas taken from the path's start, the film relaxes to a form 0.26 eV over its first, so energies over the bare film may be too high by as much, and the barrier off by as much."]}}], "run_times": ["r²SCAN+rVV10 relaxation of the film alone, in VASP, 3 runs (124 atoms): 217 to 286 s each on 16 vCPUs (AMD EPYC, Intel Xeon).", "a search for the reaction's paths with the learned potential PET-MAD and D3(BJ), 3 runs (127 atoms): 9,713 to 10,239 s each on 8 vCPUs (AMD EPYC).", "r²SCAN+rVV10 search for the saddle and its two sides, in VASP, with the learned potential PET-MAD choosing the steps, 6 runs (127 atoms): 1,488 to 2,300 s each on 16 vCPUs (AMD EPYC).", "r²SCAN+rVV10 relaxation of the products, in VASP, with the learned potential PET-MAD choosing the steps, 6 runs (127 atoms): 227 to 385 s each on 16 vCPUs (AMD EPYC, Intel Xeon).", "single points in r²SCAN+rVV10, then rev-vdW-DF2, then r²SCAN, then PBE0-D3(BJ), in VASP, 20 runs (3 to 127 atoms): 158 to 2,268 s each on 16 vCPUs (AMD EPYC, Intel Xeon).", "r²SCAN+rVV10 vibrations of the reacting atoms, by finite differences, in VASP, 24 runs (124 to 127 atoms): 555 to 1,970 s each on 16 vCPUs (AMD EPYC, Intel Xeon).", "r²SCAN+rVV10 single points with no spin, opposed spins and as a triplet, in VASP, 12 runs (127 atoms): 325 to 639 s each on 16 vCPUs (AMD EPYC, Intel Xeon).", "r²SCAN+rVV10 relaxation of the film once the gas is taken out, in VASP, with the learned potential PET-MAD choosing the steps, 6 runs (124 atoms): 167 to 644 s each on 16 vCPUs (AMD EPYC, Intel Xeon).", "r²SCAN+rVV10 relaxation and vibrations of the free gas, in VASP (3 atoms): 507 s on 16 vCPUs (Intel Xeon)."]}